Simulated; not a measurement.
{"formula": "Ba7Sr4Ca", "space_group": "C2/m", "property": "relaxed structure and formation energy", "method": {"name": "r²SCAN", "program": "dft", "known_error": "On alloys and other crystals with few anions or none in our tests, it missed measured formation enthalpies by 0.05 eV per atom and volumes by 1.5% on average. Its competing phases and elements may have used any of our builds. Put on one zero, their energies agreed within 0.13 meV per atom in nine of ten, but about one magnetic run in fifty ended in another state."}, "notes": ["A learned potential took the relaxation's first steps, and DFT finished it. No distortion of lower symmetry was looked for, except any that an order of spins or orbitals brings, so the crystal may be unstable against one.", "The hull is built from a list of measured and predicted phases of these elements, in the same method. Most of those were relaxed by a learned potential and then loosely by DFT, which in a few left the potential's cell as it was.", "The states at the Fermi level are averaged over about 0.1 eV.", "A label such as Ba1 counts that element's sites, in the structure's order.", "The formation energy is relative to bcc Ba, fcc Sr (ferromagnetic in r²SCAN, unlike the real metal; the moments lower that metal by about 8 meV per Sr atom) and fcc Ca."], "caution": "Some of these results are doubtful; see the notes after them.", "structure": {"cell": {"a": 11.919, "b": 7.077, "c": 17.304, "beta": 92.98}, "sites": [["Ba", "2a", 0, 0, 0], ["Ba", "4i", 0.0037, 0, 0.2571], ["Ba", "4i", 0.335, 0, 0.4233], ["Ba", "4i", 0.3385, 0, 0.1674], ["Sr", "4i", 0.328, 0, 0.9166], ["Sr", "4i", 0.3292, 0, 0.6695], ["Ca", "2c", 0, 0, 0.5]], "relaxed_in": "r²SCAN", "before_relaxation": {"source": "a calculated one from the Alexandria database", "space_group": "P-3m1", "cell": {"a": 6.912, "c": 16.925}, "sites": [["Ba", "1a", 0, 0, 0], ["Ba", "2c", 0, 0, 0.2556], ["Ba", "2d", "1/3", "2/3", 0.1662], ["Ba", "2d", "1/3", "2/3", 0.4213], ["Sr", "2d", "1/3", "2/3", 0.6689], ["Sr", "2d", "1/3", "2/3", 0.9149], ["Ca", "1b", 0, 0, 0.5]]}}, "values": {"formation_energy_eV_per_atom": -0.008, "energy_above_hull_meV_per_atom": 11, "cohesive_energy_eV_per_atom": 1.97, "band_gap_eV": 0.0, "states_at_fermi_level_per_eV_per_atom": 0.88, "unenhanced_sommerfeld_coefficient_mJ_per_K2_per_mol_of_atoms": 2.08, "density_g_per_cm3": 3.08, "volume_Å3_per_atom": 60.73, "magnetic_order": "antiferromagnetic", "kind_of_order_is_decided_in_this_method": true, "net_moment_μB_per_formula_unit": 0.0, "dimensions_of_bonding": 3, "is_polar": false, "nearest_neighbours_Å": {"Ba–Ca": 4.21, "Ba–Sr": 4.22}, "neighbours": {"Ba1": "6 Sr (2 at 4.24 and 4 at 4.30 Å) and 8 Ba (2 at 4.45, 2 at 4.84 and 4 at 5.02 Å)", "Ba2": "1 Ca at 4.21 Å, 4 Sr (2 at 4.22, 1 at 4.23 and 1 at 4.84 Å) and 7 Ba at 4.30 to 5.04 Å", "Ba3": "3 Ca (2 at 4.23 and 1 at 4.27 Å), 4 Sr (1 at 4.26, 2 at 4.31 and 1 at 4.39 Å) and 7 Ba at 4.43 to 5.04 Å", "Ba4": "7 Sr at 4.27 to 5.01 Å and 7 Ba at 4.30 to 5.02 Å", "Sr1 and Sr2": "8 Ba at 4.22 to 4.84 Å and 1 Sr at 4.28 Å", "Ca": "8 Ba (2 at 4.21, 4 at 4.23 and 2 at 4.27 Å)"}, "lowest_mixture_of_other_formulas": [{"formula": "Ba13Sr2", "space_group": "P-1", "share_of_atoms": 0.568, "formation_energy_eV_per_atom": -0.022, "structure_is_from": "Alexandria"}, {"formula": "Sr2Ca", "space_group": "P-3m1", "share_of_atoms": 0.25, "formation_energy_eV_per_atom": -0.01, "structure_is_from": "our own calculations"}, {"formula": "BaSr", "space_group": "C2/m", "share_of_atoms": 0.182, "formation_energy_eV_per_atom": -0.016, "structure_is_by_analogy": true}], "energy_above_that_mixture_meV_per_atom": 11}, "notes_on_the_results": {"notes": ["The crystal's relaxation began in space group P-3m1 with 12 atoms in the primitive cell, and didn't keep that symmetry.", "No other structure of this formula was found to lie lower.", "DFT often gives a metal weak moments that the real one lacks, so this one's may not be real."]}, "run_times": {"relaxation_and_ground_state": ["The learned potential PET-MAD, first guess at the structure, which DFT may not use (12 atoms): 9 s on 4 vCPUs (AMD EPYC).", "r²SCAN single point, 2 runs (12 atoms): 13 s (75 k-points, light settings) and 87 s (36 k-points, spin-polarised) on 4 vCPUs (AMD EPYC).", "r²SCAN single point, 7 runs (spin-polarised, light settings): from 24 s (12 atoms, 75 k-points) to 74 s (24 atoms, 36 k-points) on 16 vCPUs (AMD EPYC), summing to 5.8 min.", "r²SCAN relaxation, 4 runs (spin-polarised): from 46 s (12 atoms, 144 k-points, 2 steps) to 2.9 min (24 atoms, 36 k-points, 6 steps) on 16 vCPUs (AMD EPYC), summing to 6.8 min.", "r²SCAN single point with band energies (24 atoms, 60 k-points, bands at 66 k-points, spin-polarised): 4.2 min on 16 vCPUs (AMD EPYC).", "Together these used 4.6 vCPU-hours."]}}